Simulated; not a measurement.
{"formula": "La2O3", "space_group": "R-3", "property": "elastic stiffness", "method": {"name": "r²SCAN, from the stresses under strains of about 1% with the atoms relaxed, at 0 K", "program": "dft", "known_error": "In our tests of r²SCAN on semiconductors and insulators without moments, the bulk modulus was typically 6% from the measured one (167 crystals), and the shear modulus 4%, mostly too high (57)."}, "notes": ["The constants are the independent ones, in Voigt's notation, with x along a and y in the plane of a and b.", "The first three moduli are a polycrystal's, as Hill's means of Reuss's and Voigt's bounds, and they give the sound speeds and the Debye temperature. The hydrostatic bulk modulus is a single crystal's, in the limit of zero pressure. The minimum conductivity is Cahill's estimate of what vibrations alone would carry in the same solid fully disordered, at high temperature, and isn't the crystal's.", "An elastically stable crystal can still have unstable vibrations.", "The remaining notes are on the crystal's structure and ground state.", "The gap in r²SCAN is typically 20 to 30% too narrow, by our tests."], "values": {"bulk_modulus_GPa": 91.5, "shear_modulus_GPa": 45.1, "young_modulus_GPa": 116, "poisson_ratio": 0.29, "elastically_stable": true, "elastic_constants_GPa": {"C11": 199, "C12": 94.0, "C13": 47.7, "C33": 107, "C44": 37.4, "C14": 4.1, "C15": 1.5}, "density_g_per_cm3": 5.73, "hydrostatic_bulk_modulus_GPa": 84.8, "bulk_modulus_bounds_GPa": [84.8, 98.2], "shear_modulus_bounds_GPa": [43.8, 46.5], "universal_anisotropy_index": 0.47, "bulk_over_shear_modulus": 2.03, "young_moduli_along_x_y_z_GPa": [147, 147, 91.7], "linear_compressibilities_along_x_y_z_per_TPa": [2.21, 2.21, 7.36], "longitudinal_sound_speed_km_per_s": 5.15, "transverse_sound_speed_km_per_s": 2.81, "mean_sound_speed_km_per_s": 3.13, "debye_temperature_K": 350, "minimum_lattice_thermal_conductivity_W_per_m_K": 0.84}, "measured": ["Measured on La2O3 (P-3m1): Debye temperature 433 K.", "Measured on La2O3 (P-3m1): bulk modulus 113 GPa (powder, high-pressure equation of state).", "Measured on La2O3 (A-type hexagonal, P-3m1): bulk modulus 113 GPa.", "Measured on La2O3 (P-3m1): bulk modulus 102 GPa (powder, high-pressure X-ray diffraction).", "Measured on La2O3 (hexagonal, P-3m1): density 6.51 g/cm³ (X-ray).", "Measured on La2O3 (P-3m1): density 6500 kg/m³, or 6.5 g/cm³."], "structure": {"cell": {"a": 6.272, "c": 16.626}, "sites": [["La", "3a", 0, 0, 0], ["La", "3b", 0, 0, 0.5], ["La", "6c", 0, 0, 0.2084], ["O", "18f", 0.019, 0.2979, 0.0986]], "relaxed_in": "r²SCAN", "starting_structure": "a calculated one from the Alexandria database"}, "ground_state": {"method": "r²SCAN", "program": "dft", "energy_above_hull_meV_per_atom": 102, "magnetic_order": "none"}, "notes_on_the_results": {"notes": ["The remaining notes are on the crystal's structure and ground state.", "The crystal lies 102 meV per atom above another structure of this formula, one from the Materials Project in space group P-3m1."]}, "run_times": {"this_property": ["r²SCAN relaxation in a fixed cell for the elastic constants, 4 runs (10 atoms, 100 k-points, 4 steps): 10 to 21 s each on 16 vCPUs, summing to 57 s.", "r²SCAN relaxation in a fixed cell for the elastic constants (10 atoms, 100 k-points, 2 steps): 9 s on 4 vCPUs (AMD EPYC).", "Together these used 16 vCPU-minutes."]}}